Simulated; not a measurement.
{"formula": "CuPt2S4", "space_group": "P2/m", "property": "Seebeck coefficient against doping and temperature", "of": {"carriers": "holes"}, "method": {"name": "Boltzmann equation at a constant relaxation time, on HSE06's bands with spin–orbit coupling, as our own script fitted them to its levels and r²SCAN's", "program": "The DFT code and BoltzTraP2 26.3.1", "known_error": "In our tests on 16 doped crystals with gaps under 1 eV in r²SCAN, it missed 66 measured coefficients by 20 μV/K in the median, and nine in ten by under 70."}, "notes": ["BoltzTraP2 interpolated the bands from 551 k-points that symmetry leaves distinct, and misses further points near the edges by about 2 meV.", "Each mass is that of one parabolic band with as many holes and the same conductivity or Seebeck coefficient. Those are of the holes alone, and count the undoped crystal's own among them.", "The values without an axis are for grains of all orientations side by side. In so low a symmetry the axes are the conductivity's principal ones, which are found anew at each doping and temperature.", "While one sign of carrier conducts, the coefficient depends on how the relaxation time changes with energy, and not on its length. The second set of values has scattering in proportion to the density of states, which in doped crystals missed measurements by more, nearly always falling short, and sometimes had the wrong sign.", "The highest power factor is sought among the dopings of 10¹⁷ to 10²¹ per cm³ that give the coefficient the carriers' own sign, and leave the Fermi level within 0.5 eV of the gap.", "Doping only moves the Fermi level in the static crystal's bands, which is crude at 10²¹ per cm³. Phonon drag and polarons are left out, and whether the crystal can be so doped or so heated isn't calculated.", "The remaining notes are on the crystal's structure and ground state.", "r²SCAN puts Cu's and Ag's filled d levels too high, so such a compound's gap is typically 0.6 to 1.1 eV too narrow, and can close."], "caution": "Some of these results are doubtful; see the notes after them.", "structure": {"cell": {"a": 6.23, "b": 6.931, "c": 6.417, "beta": 115.22}, "sites": [["Cu", "2m", 0.1612, 0, 0.3577], ["Pt", "1b", 0, 0.5, 0], ["Pt", "1h", 0.5, 0.5, 0.5], ["Pt", "2j", 0.5, 0.2484, 0], ["S", "2m", 0.2468, 0, 0.755], ["S", "2n", 0.2366, 0.5, 0.783], ["S", "4o", 0.2834, 0.2676, 0.2308]], "relaxed_in": "r²SCAN", "starting_structure": "a calculated one from the Materials Project"}, "values": {"net_doping_per_cm3": [1e+18, 1e+19, 1e+20, 1e+21], "seebeck_coefficient_microvolt_per_K": {"300 K": [563, 373, 229, 74], "600 K": [699, 501, 306, 111], "900 K": [595, 532, 336, 136]}, "seebeck_coefficient_with_scattering_by_density_of_states_microvolt_per_K": {"300 K": [438, 246, 89, 57], "600 K": [578, 382, 201, 73], "900 K": [255, 448, 263, 94]}, "seebeck_coefficient_by_axis_microvolt_per_K": {"best conducting": {"300 K": [585, 395, 249, 75], "600 K": [709, 511, 314, 112], "900 K": [681, 536, 338, 135]}, "second": {"300 K": [503, 308, 147, 68], "600 K": [634, 437, 250, 116], "900 K": [181, 516, 331, 155]}, "third": {"300 K": [509, 316, 161, 58], "600 K": [653, 456, 270, 97], "900 K": [222, 494, 308, 133]}}, "conductivity_over_relaxation_time_1e18_per_ohm_m_s": {"300 K": [0.042, 0.43, 4.7, 55], "600 K": [0.048, 0.48, 4.9, 46], "900 K": [0.05, 0.42, 4.2, 37]}, "conductivity_over_relaxation_time_by_axis_1e18_per_ohm_m_s": {"best conducting": {"300 K": [0.092, 0.94, 11, 150], "600 K": [0.12, 1.2, 12, 120], "900 K": [0.12, 1.1, 11, 99]}, "second": {"300 K": [0.019, 0.19, 1.6, 8.4], "600 K": [0.012, 0.12, 1.1, 7.7], "900 K": [0.014, 0.086, 0.83, 6.9]}, "third": {"300 K": [0.016, 0.16, 1.4, 8.0], "600 K": [0.011, 0.11, 1.0, 7.1], "900 K": [0.013, 0.083, 0.8, 6.0]}}, "undoped_seebeck_coefficient_microvolt_per_K": {"600 K": -72, "900 K": -25}, "undoped_seebeck_coefficient_with_scattering_by_density_of_states_microvolt_per_K": {"600 K": -658, "900 K": -391}, "undoped_seebeck_coefficient_by_axis_microvolt_per_K": {"best conducting": {"600 K": 434, "900 K": 380}, "second": {"600 K": -740, "900 K": -560}, "third": {"600 K": -655, "900 K": -543}}, "undoped_conductivity_over_relaxation_time_1e18_per_ohm_m_s": {"600 K": 0.00049, "900 K": 0.027}, "undoped_conductivity_over_relaxation_time_by_axis_1e18_per_ohm_m_s": {"best conducting": {"600 K": 0.00081, "900 K": 0.046}, "second": {"600 K": 0.00037, "900 K": 0.019}, "third": {"600 K": 0.00029, "900 K": 0.016}}, "undoped_carriers_of_each_sign_per_cm3": {"600 K": 4400000000000000.0, "900 K": 3e+17}, "fermi_level_below_the_valence_band_top_eV": {"300 K": [-0.08, -0.02, 0.06, 0.18], "600 K": [-0.25, -0.13, 0.0, 0.16], "900 K": [-0.44, -0.27, -0.08, 0.13]}, "conductivity_mass_in_electron_masses": {"300 K": [0.67, 0.66, 0.6, 0.51], "600 K": [0.59, 0.59, 0.58, 0.61], "900 K": [0.66, 0.66, 0.67, 0.75]}, "seebeck_mass_in_electron_masses": {"300 K": [1.7, 1.8, 2.6, 2.5], "600 K": [2.5, 2.5, 2.5, 2.0], "900 K": [2.1, 2.1, 2.1, 1.8]}, "highest_power_factor_over_relaxation_time_1e10_W_per_m_K2_s": {"300 K": 49, "600 K": 72, "900 K": 78}, "doping_at_that_power_factor_per_cm3": {"300 K": 4e+20, "600 K": 5e+20, "900 K": 5e+20}, "seebeck_coefficient_at_that_power_factor_microvolt_per_K": {"300 K": 143, "600 K": 175, "900 K": 190}, "gap_of_these_bands_eV": 0.98}, "ground_state": {"method": "r²SCAN", "program": "dft", "energy_above_hull_meV_per_atom": 0, "magnetic_order": "none"}, "notes_on_the_results": {"notes": ["The bands are r²SCAN's, corrected by a fit to HSE06's own levels at 51 k-points. Near the edges the fit misses a point that is left out of it by about 7 meV, on average.", "The bands have a gap of 0.98 eV, against a gap of 0.33 eV in r²SCAN with spin–orbit coupling. HSE06 was made self-consistent on a thin k-mesh, which can widen a narrow gap by about 0.05 eV.", "Within 0.3 eV of their top, the valence bands have maxima at the zone-boundary point k = (0, 0.5, 0) (one valley), at a point near k = (0.17, 0.5, −0.31) (2 valleys, 0.10 eV lower), at a point near k = (0.35, 0, −0.14) (2 valleys, 0.11 eV lower) and at the zone-boundary point k = (0, 0, 0.5) (one valley, 0.22 eV lower). Here k is in the reciprocal axes of the conventional cell. Valleys with a barrier of under 15 meV between them count as one.", "The undoped crystal's own electrons and holes change the coefficient by 10 μV/K or more up to 10¹⁸ per cm³ at 900 K, and the second set's often at heavier doping and lower temperature too. Those values hang on the gap, and on giving electrons and holes the same relaxation time.", "The undoped values hang on the gap, and the coefficient above all on the assumption that electrons and holes have the same relaxation time. At 600 K they hold only for a perfect crystal, since a real one's defects can outnumber so few carriers. At 300 K the gap is too wide for the sums to give them."]}, "run_times": {"this_property": ["r²SCAN+SOC single point with band energies, 10 runs (14 atoms, 72 k-points): from 18 s (bands at 9 k-points) to 47 s (bands at 81 k-points) on 16 vCPUs (AMD EPYC), summing to 6.2 min.", "Gaussian-process model of a hybrid's correction to the bands, 4 runs: 2 s each on 4 vCPUs (AMD EPYC), summing to 8 s.", "HSE06+SOC single point with band energies, 4 runs (14 atoms, 20 k-points, light settings): from 2.3 min (bands at 9 k-points) to 3.0 min (bands at 12 k-points) on 16 vCPUs (AMD EPYC), summing to 11 min.", "BoltzTraP2, band interpolation and Boltzmann transport (14 atoms, 10 bands, 551 irreducible k-points): 7 s on 4 vCPUs (AMD EPYC).", "BoltzTraP2, band interpolation and search for valleys (14 atoms, 10 bands, 551 irreducible k-points): 5 s on 4 vCPUs (AMD EPYC).", "Together these used 4.5 vCPU-hours."]}}